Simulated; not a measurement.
{"formula": "Ba3SrPd", "space_group": "Pmn2_1", "property": "one free layer's structure and bands, and the energy to peel it off the crystal", "method": {"name": "r²SCAN+rVV10", "program": "dft", "known_error": "Layers with moments or a Hubbard U are all but untested against measurement, and in our tests of r²SCAN+rVV10 on others its exfoliation energies lay within the wide scatter of measurements for three crystals and 35% under the one measurement for a fourth, and of gapless layers only graphene has been compared, whose work function it put 0.3 eV too low."}, "notes": ["The layer's values leave out spin–orbit coupling.", "r²SCAN can give a metal moments that the real one lacks, so the layer's may be false, and so may the bands that it has with them.", "The layer was relaxed with about 14 Å of vacuum between its images, keeping its symmetry, and wasn't tested for distortions or unstable vibrations. Its cell is converged to about 0.3% by its stress, with any steps made between relaxations in fixed cells.", "The space group and the ground state are the bulk crystal's, as are the sizes of the errors in the later notes, though their warnings about the method hold for the layer too.", "The remaining notes are on the crystal's structure and ground state.", "r²SCAN+rVV10 can give a metal moments that are too large, or that the real one lacks, and can choose the wrong order."], "caution": "Some of these results are doubtful; see the notes after them.", "values": {"exfoliation_energy_meV_per_Å2": 42.8, "exfoliation_energy_meV_per_atom": 282, "layer_band_gap_eV": 0.0, "layer_states_at_fermi_level_per_eV_per_atom": 0.65, "layer_work_function_eV": 2.46, "layer_magnetic_order": "ferromagnetic", "layer_net_moment_μB_per_formula_unit": 0.32, "layer_thickness_between_outermost_nuclei_Å": 5.12, "layer_strain_when_freed_percent": {"least": 0.6, "greatest": 1.4}, "layer_spacing_in_the_crystal_Å": 7.74, "shortest_contact_between_layers_Å": 4.49}, "structure": {"free_layer": {"layer_group_in_its_standard_setting": "pm2_1n", "cell": {"a": 7.431, "b": 9.043, "gamma": 90.0}, "columns": ["element", "x", "y", "height_Å"], "atoms": [["Ba", 0.6167, 0.5, -2.559], ["Ba", 0.1302, 0.2472, -1.211], ["Ba", 0.1302, 0.7528, -1.211], ["Ba", 0.6302, 0.2528, 1.211], ["Ba", 0.6302, 0.7472, 1.211], ["Ba", 0.1167, 0.0, 2.559], ["Sr", 0.6375, 0.0, -2.363], ["Sr", 0.1375, 0.5, 2.363], ["Pd", 0.3802, 0.5, -0.035], ["Pd", 0.8802, 0.0, 0.035]], "relaxed_in": "r²SCAN+rVV10"}, "bulk_crystal": {"cell": {"a": 8.919, "b": 7.744, "c": 7.389}, "sites": [["Ba", "2a", 0, 0.1705, 0], ["Ba", "4b", 0.2486, 0.3347, 0.49], ["Sr", "2a", 0, 0.8192, 0.4834], ["Pd", "2a", 0, 0.5021, 0.2388]], "relaxed_in": "r²SCAN+rVV10", "starting_structure": "a calculated one from the Alexandria database"}}, "ground_state": {"method": "r²SCAN+rVV10", "program": "dft", "energy_above_hull_meV_per_atom": 10, "magnetic_order": "ferromagnetic", "kind_of_order_is_decided_in_this_method": false}, "notes_on_the_results": {"notes": ["Those differ slightly, which adds to the error of any difference between the runs, and can by itself fail a check.", "The crystal's own moments died in the free layer, whose moments come from a start with parallel spins.", "The shortest contact between the crystal's layers is Ba–Sr, which may be partly a chemical bond, unlike those in the van der Waals crystals of our tests.", "The remaining notes are on the crystal's structure and ground state.", "The magnetic order is undecided, since no order with opposed spins was tried."]}, "run_times": {"this_property": ["r²SCAN+rVV10 single point, 6 runs (10 atoms, 504 k-points, spin-polarised): 2.8 to 5.9 min each on 16 vCPUs (AMD EPYC), summing to 25 min.", "r²SCAN+rVV10 single point, 4 runs (10 atoms, spin-polarised, cell with vacuum): from 11 min to 16 min (both of those: 56 k-points) on 16 vCPUs (AMD EPYC), summing to 53 min.", "r²SCAN+rVV10 relaxation in a fixed cell, 9 runs (10 atoms, 56 k-points, cell with vacuum): from 2.0 min (3 steps) to 25 min (spin-polarised, 5 steps) on 16 vCPUs (AMD EPYC), summing to 2.8 h.", "r²SCAN+rVV10 single point with band energies (10 atoms, 48 k-points, bands at 72 k-points, spin-polarised, cell with vacuum): 22 min on 16 vCPUs (AMD EPYC).", "Together these used 72 vCPU-hours."]}}